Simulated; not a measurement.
{"formula": "Cd2Ru2O7", "space_group": "Fd-3m", "property": "band gap and magnetic moments under pressure", "method": {"name": "r²SCAN, from cells of slightly less and more volume with the shape and atoms relaxed, at 0 K", "program": "dft", "known_error": "In our tests of r²SCAN on nine mostly stiff crystals without moments, the gap's dE/d ln V was on average 1.0 eV from the measured one and its dE/dP 7 meV per GPa, though a soft crystal's error per GPa can be many times that, and those tests say nothing of a magnet's slopes."}, "notes": ["The remaining notes are on the crystal's structure and ground state.", "r²SCAN can choose the wrong magnetic order, or give one to a crystal that really has none."], "caution": "The crystal's structure or ground state is in some doubt; see the notes after the results.", "structure": {"origin_choice": 2, "cell": {"a": 10.135}, "sites": [["Cd", "16c", 0, 0, 0], ["Ru", "16d", 0.5, 0.5, 0.5], ["O", "8a", 0.125, 0.125, 0.125], ["O", "48f", 0.4301, 0.125, 0.125]], "relaxed_in": "r²SCAN", "starting_structure": "a calculated one from the Materials Project"}, "values": {"gap_slope_with_pressure_meV_per_GPa": -6.1, "gap_slope_with_log_volume_eV": 1.1, "least_direct_gap_slope_with_log_volume_eV": 1.38, "log_moment_slope_with_log_volume": 0.2, "hydrostatic_bulk_modulus_GPa": 181}, "ground_state": {"method": "r²SCAN", "program": "dft", "energy_above_hull_meV_per_atom": 0, "band_gap_eV": 0.48, "magnetic_order": "antiferromagnetic"}, "notes_on_the_results": {"notes": ["With 2% less and more volume (steps of 0.02 in ln V), and the shape and atoms relaxed, in the same magnetic order, the pressure changes by +3.78 and −3.46 GPa, which is a bulk modulus of 181 GPa.", "The r²SCAN gap changes by −22 meV when squeezed and by +22 meV when stretched, so dE/d ln V is 1.10 eV and dE/dP is −6.1 meV per GPa.", "The least direct gap changes by −28 meV when squeezed and by +27 meV when stretched, so its dE/d ln V is 1.38 eV and its dE/dP is −7.6 meV per GPa.", "The integral of the spin density's size, which is 0.39 μB per atom, changes by −0.45% when squeezed and by +0.35% when stretched, so d ln m/d ln V is 0.20.", "The remaining notes are on the crystal's structure and ground state.", "In its magnetic order, a distortion shifts atoms by up to 0.06 Å, which is averaged out in the structure that is given.", "Without a U, the gap in r²SCAN of a compound with moments on an open d shell can be several times too narrow.", "The ground state leaves out spin–orbit coupling, which is strong on Ru, and can change or remove the moments, and with them the order and any gap."]}, "run_times": {"this_property": ["r²SCAN relaxation in a fixed cell, 5 runs (44 atoms, 72 k-points, spin-polarised): from 64 s (1 step) to 2.2 min (6 steps) on 16 vCPUs (AMD EPYC), summing to 9.6 min.", "r²SCAN single point with band energies, 3 runs (44 atoms, 72 k-points, bands at 22 k-points, spin-polarised): 69 to 99 s each on 16 vCPUs (AMD EPYC), summing to 4.1 min.", "Together these used 3.7 vCPU-hours."]}}